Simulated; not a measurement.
{"formula": "ZrTaRh2", "space_group": "Amm2", "property": "optical response and colour of a metal", "method": {"name": "r²SCAN", "program": "dft", "known_error": "In our tests on 21 metals, its reflectance near 633 nm missed the measured one by 4 percentage points in the median, but by 19 to 28 in copper, TiN and AuAl₂, and in an earlier test by 38 in VN."}, "notes": ["The spectrum is that of independent particles, without local fields or spin–orbit coupling. The free electrons' damping isn't calculated, but taken as 0.1 eV. The transitions between bands are smeared by 0.1 eV, and their lifetimes, which would smooth peaks and dips, are left out.", "A reflectance is a flat surface's at normal incidence, and the colour is that of its mirror reflection in daylight. They and ε are means over polarisations. The film is free-standing and has that mean ε, and the sunlight is AM1.5G. The sphere is far smaller than the wavelength, and a value for a range is a mean over photon energy.", "The lowest plasmon is taken as the first energy at which ε₁ rises through zero with an ε₂ under 2, or under 5 if that zero is sharp. The strongest peak of energy loss can lie far higher. Over 8 eV ε₁ often grazes zero, so the plasmon can be many eV wide, and another zero could have counted. Its energy hasn't been tested against measurement."], "values": {"unscreened_plasma_energy_of_free_electrons_eV": 4.09, "least_unscreened_plasma_energy_over_polarisations_eV": 2.93, "polarisation_of_plasmon_and_onset": "along b", "lowest_plasmon_eV": 12.94, "interband_onset_eV": null, "reflectance_percent": {"450 nm": 49, "550 nm": 53, "633 nm": 53, "650 nm": 52}, "permittivity_at_633_nm": {"ε1": 6.8, "ε2": 23}, "interband_ε2": {"0.5 eV": 57, "0.75 eV": 47, "1 eV": 31, "1.25 eV": 29, "1.5 eV": 26, "2 eV": 23, "3 eV": 18, "5 eV": 15}, "colour_CIELAB": {"L*": 78, "a*": -2, "b*": 3, "C*": 4}, "sunlight_absorbed_by_an_opaque_piece_percent": 43, "daylight_through_a_10_nm_film_percent": 19, "width_of_hyperbolic_range_eV": 0.0, "absorption_of_a_small_sphere_in_water_um2_per_um3": {"400 to 700 nm": 11, "700 to 1350 nm": 4.6}, "mean_interband_ε2_from_800_to_2500_nm": 37}, "structure": {"cell": {"a": 4.33, "b": 3.107, "c": 10.119}, "sites": [["Zr", "2a", 0, 0, 0], ["Ta", "2b", 0.5, 0, 0.2856], ["Rh", "2a", 0, 0, 0.7388], ["Rh", "2b", 0.5, 0, 0.5524]], "relaxed_in": "r²SCAN", "starting_structure": "a calculated one from the Alexandria database"}, "ground_state": {"method": "r²SCAN", "program": "dft", "energy_above_hull_meV_per_atom": 61, "magnetic_order": "none"}, "notes_on_the_results": {"notes": ["The free electrons' plasma energy is 4.09 eV (4.0 along a, 5.0 along b and 2.9 along c). The plasmon is given for light polarised along b, where the crystal conducts best. That polarisation's ε₁ first rises through zero at 1.63 eV, but with an ε₂ of 22 that is too damped to count as a plasmon. The lowest zero that is sharp, or has little loss, is the plasmon at 12.94 eV.", "For light polarised along b, the ε₂ of the transitions between bands is already over 1 at 0.3 eV, the lowest energy that is looked at, so no onset is given. A clear window, in which it stays under 1 just above the plasmon, is looked for only where the plasmon lies under 5 eV.", "At 633 nm, depending on the polarisation, it reflects 52% along a, 54% along b and 51% along c, a contrast of 2 points by the unrounded values.", "The absorption of a small sphere of it in water has no strong, clear peak between 0.5 and 5 eV, but rises to 36 μm² per μm³ by 5 eV. The sphere's plasmon needs ε₁ near −3.5 and a small ε₂.", "From 0.43 eV to 1.63 eV, ε₁ is negative for one polarisation and positive for another, and that is the widest of several such stretches. But to count as hyperbolic it has to be larger in size than ε₂ in both, and no such range is 0.05 eV wide. Within that stretch it comes nearest at 0.93 eV, where ε is −8.2 + 33i along a, −21 + 42i along b and 15 + 30i along c."]}, "run_times": {"this_property": ["r²SCAN single point with independent-particle optics (4 atoms, 900 k-points, 450-point k-mesh for the optics, 71 bands, k·p interpolation between the k-points): 1.8 min on 4 vCPUs (Intel Xeon)."]}}